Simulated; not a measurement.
{"formula": "ScRhPdSb", "space_group": "F-43m", "property": "Mössbauer parameters", "of": {"nucleus": "121Sb"}, "method": {"name": "r²SCAN", "program": "dft", "known_error": "In our tests its isomer shifts missed 16 measured ones by 0.5 mm/s on average, and its quadrupole couplings missed 83 measured ones of various elements, three of them Sb's, by 10% in the median."}, "notes": ["The parameters are for atoms at rest. Velocities are for the γ ray of 37.13 keV.", "The isomer shift is against InSb, from the density at the nucleus by a straight line that is fitted to the measured shifts of 16 sites. In our tests that line put InSb itself at +0.47 mm/s, and not at zero. How well it ranks similar crystals hasn't been tested.", "The values leave out spin–orbit coupling."], "structure": {"cell": {"a": 6.49}, "sites": [["Sc", "4a", 0, 0, 0], ["Rh", "4c", 0.25, 0.25, 0.25], ["Pd", "4d", 0.75, 0.75, 0.75], ["Sb", "4b", 0.5, 0.5, 0.5]], "relaxed_in": "r²SCAN", "starting_structure": "a calculated one from the Alexandria database"}, "values": {"sites": {"Sb": {"isomer_shift_mm_per_s": 2.68, "quadrupole_coupling_mm_per_s": 0}}}, "ground_state": {"method": "r²SCAN", "program": "dft", "energy_above_hull_meV_per_atom": 114, "magnetic_order": "none"}, "notes_on_the_results": {"notes": ["By Löwdin's projections, Sb's valence shell holds 1.51 s and 3.63 p electrons. These counts move charge from anions to cations, so they compare only between sites with like neighbours, and to about 0.03 electron. In a few test crystals an s electron was worth about −19 mm/s of shift, and a p electron +1."]}, "run_times": {"this_property": ["r²SCAN single point with electric field gradients, 2 runs (4 atoms): 11 s (18×18×18 k-mesh) and 21 s (24×24×24 k-mesh) on 4 vCPUs (AMD EPYC).", "r²SCAN single point (4 atoms, 15×15×15 k-mesh): 21 s on 4 vCPUs (Intel Xeon).", "Together these used 3.5 vCPU-minutes."]}}